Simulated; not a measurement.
{"formula": "Ag2InAlTe4", "space_group": "I-4", "property": "surface energy and band edges", "of": {"face": "(0 0 1)", "terminations": ["half a plane of AgIn, with 2 Te at 1.62 Å beneath it as cut", "half a plane of AgIn, with 2 Te at 1.62 Å beneath it as cut"]}, "method": {"name": "r²SCAN+rVV10 on a slab, with HSE06 for the band edges that are marked so", "program": "dft", "known_error": "In our tests on ten faces, ionisation energies were on average 0.4 eV off in HSE06 and 0.8 in r²SCAN, and up to 1.1 and 1.7 too low (MgO), and seven faces' affinities 0.3 and 0.4 eV off on average, and up to 0.9 and 1.2; the surface energy is untested."}, "notes": ["Those differ slightly, which adds to the error of any difference between the runs, and can by itself fail a check.", "The band edges are the crystal's own, and leave out the face's states in the gap, which either side may hold.", "The cut leaves half of one plane on each side, and a face that ends in a whole plane can have very different values.", "The cut breaks 4.9 Ag–Te (2.77 Å) and 4.9 In–Te (2.80 Å) bonds per nm², for the two new faces together.", "The slab's two sides end in the same planes, but their atoms may lie differently, so its energy and stress are their means, and any pair of numbers has one for each.", "The slab is bare and stoichiometric. A learned potential (PET-OMat) chose its cut and starting positions, from which r²SCAN+rVV10 relaxed it, with its middle held. A reconstruction may have been missed.", "The remaining notes are on the crystal's structure and ground state.", "r²SCAN+rVV10 puts Cu's and Ag's filled d levels too high, so such a compound's gap is typically 0.6 to 1.1 eV too narrow, and can close.", "With spin–orbit coupling a gap in r²SCAN+rVV10 is usually too narrow, so it needn't be nearer the real one than the gap without."], "caution": "Some of these results are doubtful; see the notes after them.", "values": {"mean_surface_energy_J_per_m2": 0.6, "ionisation_energy_eV": [5.62, 4.54], "electron_affinity_eV": [4.53, 3.44], "ionisation_energy_hse06_eV": [5.9, 4.72], "electron_affinity_hse06_eV": [4.38, 3.19], "empty_surface_states_below_conduction_bottom_eV": 0.46, "mean_tensile_surface_stress_averaged_over_directions_N_per_m": 0.6, "outer_atoms_move_out_from_slab_middle_A": [{"Ag": -1.67, "In": -2.25}, {"Ag": -1.28, "In": 0.69}]}, "structure": {"cell": {"a": 6.407, "c": 12.401}, "sites": [["Ag", "2a", 0, 0, 0], ["Ag", "2c", 0, 0.5, 0.25], ["In", "2b", 0, 0, 0.5], ["Al", "2d", 0, 0.5, 0.75], ["Te", "8g", 0.2374, 0.2584, 0.8693]], "relaxed_in": "r²SCAN+rVV10", "starting_structure": "a calculated one, made by putting other elements into a structure from the Materials Project or the Crystallography Open Database and relaxing it with the learned potential PET-OMat", "slab": {"atoms": 64, "thickness_A": 24.8, "surface_cell": {"a": 9.06, "b": 9.06, "gamma": 90.0}}}, "ground_state": {"method": "r²SCAN+rVV10", "program": "dft", "energy_above_hull_meV_per_atom": 0, "magnetic_order": "none"}, "notes_on_the_results": {"notes": ["Relaxing forms new Te–Te bonds of 2.82 Å.", "It moves In atoms by up to 2.2 Å, so the values are of a face that has rearranged, and may no longer end as it was cut.", "The values leave out spin–orbit coupling, which takes the crystal's gap from 1.09 to 0.91 eV, and can move both band edges.", "Another cut of this face, which the learned potential puts about as low or lower, wasn't calculated to the end or failed a check."]}, "run_times": {"this_property": ["The learned potential PET-OMat, first guess at the structure, which DFT may not use (8 atoms): 8 s on 4 vCPUs (AMD EPYC).", "The learned potential PET-OMat, screening and relaxations of candidate slabs, 3 runs (at most 128 atoms): from 77 s (1 face) to 7.5 min (14 faces) on 16 vCPUs (AMD EPYC), summing to 10 min.", "r²SCAN+rVV10 single point, 16 runs: from 20 s (24 atoms, 9 k-points, cell with vacuum) to 4.7 min (64 atoms, 36 k-points, cell with vacuum) on 16 vCPUs, summing to 16 min.", "r²SCAN+rVV10 single point, 7 runs: from 15 s (8 atoms, 4×4×4 k-mesh) to 47 s (16 atoms, 36 k-points) on 4 vCPUs (AMD EPYC), summing to 3.2 min.", "r²SCAN+rVV10 relaxation in a fixed cell, 6 runs (9 k-points, cell with vacuum): from 34 s to 77 s (both of those: 24 atoms, 5 steps) on 16 vCPUs, summing to 5.2 min.", "r²SCAN+rVV10 single point with band energies, 3 runs (bands at 20 k-points, cell with vacuum): from 56 s (32 atoms, 12 k-points) to 95 s (40 atoms, 9 k-points) on 16 vCPUs (AMD EPYC), summing to 3.5 min.", "r²SCAN+rVV10 single point with band energies, 2 runs (8 atoms, bands at 1 k-point): 10 s (32 k-points) and 14 s (75 k-points) on 4 vCPUs (AMD EPYC).", "HSE06 single point with band energies (8 atoms, 75 k-points, bands at 3 k-points): 21 s on 16 vCPUs (AMD EPYC 9R05).", "HSE06 single point, 3 runs (24 atoms, 4 k-points, cell with vacuum): 5.7 to 8.9 min each on 16 vCPUs (AMD EPYC), summing to 23 min.", "HSE06 single point (48 atoms, 4 k-points, cell with vacuum): 34 min on 32 vCPUs (AMD EPYC).", "r²SCAN+rVV10 relaxation in a fixed cell, 2 runs (cell with vacuum): 9.6 min (48 atoms, 4 k-points, 11 steps) and 31 min (64 atoms, 9 k-points, 7 steps) on 16 vCPUs (AMD EPYC).", "r²SCAN+rVV10 single point, 3 runs (cell with vacuum): from 66 s (48 atoms, 4 k-points) to 13 min (64 atoms, 16 k-points) on 16 vCPUs (AMD EPYC), summing to 19 min.", "r²SCAN+rVV10 single point with band energies (64 atoms, 16 k-points, bands at 14 k-points, cell with vacuum): 17 min on 16 vCPUs (AMD EPYC).", "Together these used 54 vCPU-hours.", "These runs were for 5 cuts of its faces together."]}}